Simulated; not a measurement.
{"formula": "KGeH3", "space_group": "P2_1/m", "property": "point defect", "of": {"defect": "interstitial K"}, "method": {"name": "DD-RSH-CAM supercell at one k-point, with the atoms held where r²SCAN left them after a search in PBEsol, and corrected for its size", "program": "VASP 6.6.1, with our DFT code for the band gap and the permittivities, and pydefect 0.10.1 for the correction"}, "notes": ["Charges from +1 to −1 were calculated, in a supercell of 60 atoms whose images lie 10.7 Å apart. There, at one mean-value k-point, away from Γ, VASP relaxed seven defect structures with PBEsol, and then, with r²SCAN, the best at each charge that the defect held. A relaxation stops, often at its first step in the second functional, once it is predicted to gain under 4 meV more in the first or 8 meV in the second, and that gain is counted. One that runs out of steps may have up to 50 meV left. The size correction (after Kumagai and Oba) uses a static permittivity of 5.8 to 7.5 by axis.", "Only its likeliest places were calculated, so a lower one may have been missed. Only the nearest neighbours are listed, so longer bonds may be left out.", "A shallow level's depth isn't the hybrid's own, since the model takes its mass and permittivity from the study in r²SCAN.", "The remaining notes are on the crystal's structure and ground state.", "The gap in r²SCAN is typically 20 to 30% too narrow, by our tests."], "caution": "Some of these results are doubtful; see the notes after them.", "structure": {"cell": {"a": 4.789, "b": 5.369, "c": 6.956, "beta": 110.13}, "sites": [["K", "2e", 0.1412, 0.25, 0.2529], ["Ge", "2e", 0.3817, 0.25, 0.8195], ["H", "2e", 0.7221, 0.25, 0.8363], ["H", "4f", 0.3018, 0.0346, 0.649]], "relaxed_in": "r²SCAN", "starting_structure": "a calculated one, made by putting other elements into a structure from the Materials Project or the Crystallography Open Database and relaxing it with the learned potential PET-OMat"}, "values": {"host_band_gap_eV": 4.12, "stable_charges": [1, 0], "transition_levels": [{"charges": "+1/0", "above_valence_band_eV": 3.94, "below_conduction_band_eV": 0.18, "kind": "shallow donor"}]}, "ground_state": {"method": "r²SCAN", "program": "our DFT code", "energy_above_hull_meV_per_atom": 0, "magnetic_order": "none"}, "notes_on_the_results": {"notes": ["VASP then ran DD-RSH-CAM on three of the defect's structures and on the perfect cell, with the atoms held. Those are the states that were stable in r²SCAN or might become so, and the hybrid hasn't tested any other charge. The valence-band top is the perfect cell's highest level, moved by r²SCAN's step from its k-point to the true top, and the gap of 4.1 eV is DD-RSH-CAM's by our DFT code. DD-RSH-CAM's share of exact exchange falls from 100% at short range to 28% at long range, which is the inverse of the crystal's electronic permittivity, and is half way between at 0.4 Å.", "As the Fermi level rises through the gap, the defect's charge goes from +1 to 0. (+1/0) is shallow: no deeper state of its electron was found, and a hydrogen-like model with a calculated band mass of 0.61 free-electron masses binds it by roughly 0.18 eV. No negative state was found to be stable in the gap.", "Counting from the valence-band top, the study from r²SCAN's energies, in HSE06's gap of 3.1 eV, has (+1/0) shallow, about 0.18 eV from the conduction-band bottom by a hydrogen-like model.", "At a charge of +1, it has 9 H at 2.48 to 2.84 Å, and 4 H atoms have moved 0.9 to 1.1 Å off their sites.", "In DD-RSH-CAM some of the charge is in a band at a charge of 0 and −1, so those are left out.", "These further numbers aren't settled. States at a charge of 0 and −1 aren't counted, since some of the charge is in a band. If they are counted, then by DD-RSH-CAM's own states, at +1, 0 and −1, (+1/0) lies 0.50 eV below the conduction-band bottom, and (0/−1) lies 0.08 eV below the conduction-band bottom. The energy of so spread an electron depends on the cell. At its one k-point, the perfect crystal's lowest empty level lies 0.28 eV above the conduction-band bottom, and the electron gains up to 0.51 eV by exchange with itself.", "Another form of this crystal is 3 meV per atom lower, so this one may be unstable to a distortion that this supercell can't hold."], "on_the_method": {"known_error": "This sort of defect wasn't checked systematically, but donors' levels deeper than 0.1 eV were 0.4 eV from measured ones on average, and anion vacancies' 0.2 eV."}}, "run_times": {"this_property": ["Our DFT code, r²SCAN DFPT permittivity and Born charges with their ground state (10 atoms, 90 k-points, further k-points of its own for the field's response): 11 s on 16 vCPUs (Intel Xeon).", "Our DFT code, RPA@r²SCAN dielectric matrix at one q-point with its ground state (10 atoms, 4 k-points, 700 empty bands, 150 eV screening cutoff): 10 s on 16 vCPUs (Intel Xeon).", "Our DFT code, DD-RSH-CAM single point (10 atoms, 60 k-points): 32 s on 16 vCPUs (Intel Xeon).", "Our DFT code, r²SCAN single point, 2 runs (10 atoms): 7 s (60 k-points) and 13 s (216 k-points) on 4 vCPUs (Intel Xeon).", "Our DFT code, HSE06 single point (10 atoms, 60 k-points): 35 s on 16 vCPUs (Intel Xeon).", "Our DFT code, r²SCAN single point with band energies (10 atoms, 126 k-points, bands at 4 k-points): 11 s on 4 vCPUs (Intel Xeon).", "Our DFT code, r²SCAN DFPT Γ-point phonons, permittivity and Born charges with their ground state (10 atoms, 90 k-points, further k-points of its own for the field's response): 31 s on 16 vCPUs (Intel Xeon).", "pydefect, finite-size charge corrections, 9 runs: 2 to 3 s each on 4 vCPUs (Intel Xeon), summing to 20 s.", "Its runs, timed or not, include those on the perfect crystal, and the semilocal search for the defect's structures."]}}